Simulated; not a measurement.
{"material": "amorphous Ge₃₀Ga₁₅Se₅₅", "nominal_atomic_percent": {"Ga": 15.0, "Ge": 30.0, "Se": 55.0}, "how_its_cells_were_made": "A learned potential (a NEP) cooled 6 melts of about 100 atoms (starting temperature 1200 K) at 0.7 K/ps, under 0.3 GPa, and another, PET-MAD, annealed them. VASP, in r²SCAN+rVV10 without spin, then relaxed each glass's atoms and volume at 0 K. The melts were cooled under a load, which was chosen to bring six trial glasses near their measured densities. So fast a quench leaves more disorder than a real glass has, and the composition may really crystallise or unmix.", "cell": "Number 4 of 6. One cell's values scatter about the glass's.", "atoms_in_the_cell": {"Ga": 16, "Ge": 31, "Se": 57}, "structure": {"method": "A learned potential's quench, last relaxed in r²SCAN+rVV10 by our DFT code.", "cubic_cell_side_angstrom": 14.05, "positions_angstrom": {"Ga": [[0.37, 5.8, 7.08], [2.83, 13.44, 11.34], [8.3, 2.54, 8.84], [6.38, 13.38, 1.92], [10.97, 11.43, 3.09], [7.35, 9.67, 9.05], [12.6, 2.5, 7.79], [1.28, 13.84, 8.55], [5.22, 2.33, 6.82], [9.69, 11.52, 10.24], [13.74, 11.34, 0.39], [8.19, 4.34, 5.94], [2.33, 3.74, 8.47], [3.97, 11.1, 8.54], [2.49, 9.16, 0.86], [10.31, 11.22, 7.25]], "Ge": [[5.79, 4.27, 11.53], [3.07, 12.65, 0.83], [10.27, 3.03, 11.46], [8.02, 5.69, 2.31], [0.35, 0.91, 13.01], [2.89, 7.42, 11.88], [5.02, 2.37, 0.99], [12.8, 13.86, 11.34], [12.9, 2.64, 14.04], [13.33, 2.65, 2.49], [5.4, 8.89, 5.81], [0.47, 7.64, 12.77], [12.93, 5.46, 10.08], [13.05, 9.4, 7.64], [7.78, 11.9, 5.26], [10.52, 4.19, 3.91], [9.66, 9.57, 0.38], [5.74, 6.04, 8.45], [6.01, 4.04, 2.91], [1.66, 2.25, 5.07], [10.89, 5.44, 11.84], [10.38, 7.55, 8.9], [7.85, 2.11, 2.86], [13.55, 1.24, 5.84], [12.74, 7.98, 2.17], [10.03, 11.92, 13.76], [9.72, 6.38, 0.01], [3.97, 7.9, 9.58], [2.04, 9.35, 6.11], [7.46, 10.47, 3.19], [4.64, 5.93, 0.25]], "Se": [[12.23, 4.89, 7.56], [5.82, 4.29, 5.37], [7.18, 1.06, 7.38], [7.0, 13.9, 4.17], [12.17, 11.71, 12.65], [2.12, 9.56, 8.73], [8.14, 11.84, 8.34], [9.67, 9.38, 2.82], [9.3, 6.11, 4.64], [8.71, 12.77, 12.04], [13.22, 10.52, 2.62], [12.72, 8.0, 9.78], [6.49, 6.49, 10.76], [11.71, 11.9, 9.04], [7.13, 8.03, 7.29], [4.49, 3.04, 9.03], [12.46, 0.81, 3.75], [2.14, 4.38, 6.09], [7.23, 1.19, 0.57], [4.14, 12.11, 12.85], [10.91, 1.54, 13.25], [5.33, 10.06, 10.28], [10.36, 12.51, 5.18], [11.61, 8.25, 13.9], [12.85, 4.91, 13.34], [6.14, 8.51, 3.58], [0.02, 7.77, 5.84], [9.64, 3.64, 1.75], [3.57, 7.45, 5.89], [3.21, 5.07, 12.58], [12.81, 4.68, 3.69], [0.24, 13.12, 6.55], [1.63, 5.92, 9.18], [8.29, 4.85, 8.24], [9.2, 9.1, 10.51], [1.21, 10.07, 13.05], [7.99, 8.18, 13.64], [10.3, 13.22, 1.63], [7.95, 2.47, 11.23], [1.01, 7.26, 1.25], [10.7, 8.92, 6.71], [9.66, 2.52, 5.34], [4.1, 0.2, 2.23], [0.72, 12.49, 10.51], [6.73, 4.9, 13.86], [3.02, 10.88, 2.4], [6.78, 11.23, 1.03], [4.84, 11.15, 6.26], [10.71, 1.78, 9.26], [2.52, 1.54, 12.34], [1.64, 2.72, 2.71], [0.76, 13.47, 0.95], [0.6, 2.11, 9.19], [4.1, 5.6, 2.48], [3.58, 0.99, 5.65], [4.45, 8.28, 13.68], [3.72, 13.5, 9.02]]}}, "density": {"method": "The volume that VASP's r²SCAN+rVV10 gave after the learned potential's quench.", "known_error": "It was about 4% under the measured density in 32 chalcogenide glasses and films.", "g_per_cm3": 4.71}, "thermal_conductivity": {"method": "Calculated by the harmonic theory of Allen and Feldman, in r²SCAN+rVV10 without spin, by our plane-wave PAW DFT code. That relaxed the cell's atoms again at its volume, to 0.003 eV/Å, and found its force constants by perturbation theory, at 420 eV and Γ. They were interpolated to 4×4×4 wavevectors, with the long-ranged forces of the Born charges. A mode's diffusivity sums its couplings to the others by the heat flux, and we gave that sum's delta function a Gaussian's standard deviation of 0.43 meV, which is four spacings of the lower half of the modes. The modes have Bose–Einstein statistics, and the structure is frozen at every temperature. Anharmonicity, the long free paths of sound waves, any electrons' heat and a film's interfaces are left out.", "known_error": "It usually reads low, and it failed its check on changes. For about 35 chalcogenide glasses and films at room temperature, it gave a median of about 0.75 of the measured value, and 0.6 to 1.15 for eight in ten. Most bulk selenides read about 0.7, as did Ge₂Sb₂Te₅, the best-measured film, while one laboratory's films and two Te-rich glasses mostly read high. It followed the changes among bulk Ge–Ga–Se glasses, but among like tellurides it did worse than assuming none. Other temperatures are unchecked, and many such glasses soften or crystallise below 600 K.", "at_300_k_w_per_m_k": 0.192, "along_x_y_and_z_at_300_k_w_per_m_k": [0.215, 0.164, 0.198], "by_temperature_w_per_m_k": {"100 K": 0.166, "150 K": 0.181, "200 K": 0.187, "250 K": 0.191, "300 K": 0.192, "400 K": 0.194, "500 K": 0.195, "600 K": 0.196}}, "dielectric_response": {"method": "Perturbation theory in r²SCAN+rVV10 by our DFT code, on one shifted k-point, with the ions' part from the harmonic modes at Γ. One soft mode can dominate that part in a cell.", "known_error": "These weren't checked against measurements, and defect levels in a quenched cell's gap can inflate them. In 99 chalcogenide cells the electronic constant was a median 6% above that of a method in VASP, and the static one 9%. In this cell, the program warned that the k-points may be too few for this response.", "electronic_dielectric_constant": 8.89, "static_dielectric_constant": 15.0, "mean_born_charges_e": {"Ga": 2.42, "Ge": 1.99, "Se": -1.76}}, "run_times": ["r²SCAN+rVV10 relaxation, perturbation theory with a field and Allen–Feldman sums in our DFT code (104 atoms): 3,850 s on 16 vCPUs (AMD EPYC)."]}